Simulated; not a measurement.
{"formula": "La6Rh2N", "space_group": "P2_1/c", "property": "relaxed structure and formation energy", "method": {"name": "r²SCAN", "program": "dft", "known_error": "On alloys and other crystals with few anions or none in our tests, it missed measured formation enthalpies by 0.05 eV per atom and volumes by 1.5% on average. Its competing phases and elements may have used any of our builds. Put on one zero, their energies agreed within 0.13 meV per atom in nine of ten, but about one magnetic run in fifty ended in another state."}, "notes": ["The hull is built from a list of measured and predicted phases of these elements, in the same method. Most of those were relaxed by a learned potential and then loosely by DFT, which in a few left the potential's cell as it was.", "In our tests the cohesive energies of 22 transition metals missed by 0.4 eV per atom on average, and a compound carries its elements' errors in proportion.", "The states at the Fermi level are averaged over about 0.1 eV.", "A label such as La1 counts that element's sites, in the structure's order.", "The formation energy is relative to double hcp La, fcc Rh and N₂ molecules.", "Our list of phases has no other structure of this formula, so none was compared."], "caution": "Some of these results are doubtful; see the notes after them.", "values": {"formation_energy_eV_per_atom": -0.743, "energy_above_hull_meV_per_atom": 27, "cohesive_energy_eV_per_atom": 5.1, "band_gap_eV": 0.0, "states_at_fermi_level_per_eV_per_atom": 0.88, "unenhanced_sommerfeld_coefficient_mJ_per_K2_per_mol_of_atoms": 2.09, "density_g_per_cm3": 6.96, "volume_Å3_per_atom": 27.94, "magnetic_order": "ferromagnetic", "kind_of_order_is_decided_in_this_method": false, "net_moment_μB_per_formula_unit": 0.74, "dimensions_of_bonding": 3, "is_polar": false, "nearest_neighbours_Å": {"La–N": 2.51, "La–Rh": 2.71}, "neighbours": {"La1": "1 N at 2.63 Å, 3 Rh (1 at 2.95, 1 at 3.12 and 1 at 3.43 Å) and 10 La at 3.58 to 4.06 Å", "La2": "1 N at 2.51 Å, 2 Rh at 2.90 and 3.13 Å and 10 La at 3.57 to 4.05 Å [1 more Rh at 3.69 Å]", "La3": "1 N at 2.60 Å, 2 Rh at 2.71 and 3.14 Å and 10 La at 3.57 to 4.07 Å [1 more Rh at 4.07 Å]", "Rh": "7 La at 2.71 to 3.43 Å", "N": "6 La (2 at 2.51, 2 at 2.60 and 2 at 2.63 Å) [NLa₆ octahedron, angles 87 to 93°]"}, "lowest_mixture_of_other_formulas": [{"formula": "La7Rh3", "space_group": "P6_3mc", "share_of_atoms": 0.741, "formation_energy_eV_per_atom": -0.572, "structure_is_from": "the Materials Project"}, {"formula": "La4N3", "space_group": "R-3m", "share_of_atoms": 0.259, "formation_energy_eV_per_atom": -1.336, "structure_is_from": "OQMD"}], "energy_above_that_mixture_meV_per_atom": 27}, "structure": {"cell": {"a": 6.777, "b": 7.302, "c": 12.038, "beta": 122.42}, "sites": [["La", "4e", 0.1065, 0.1864, 0.4376], ["La", "4e", 0.2524, 0.6593, 0.4355], ["La", "4e", 0.3562, 0.0561, 0.2366], ["Rh", "4e", 0.1961, 0.1064, 0.7418], ["N", "2a", 0, 0, 0]], "relaxed_in": "r²SCAN", "before_relaxation": {"source": "a calculated one from the Alexandria database", "space_group": "P2_1/c", "cell": {"a": 6.67, "b": 7.391, "c": 12.109, "beta": 122.77}, "sites": [["La", "4e", 0.1059, 0.1892, 0.4371], ["La", "4e", 0.251, 0.6635, 0.435], ["La", "4e", 0.3664, 0.0456, 0.2358], ["Rh", "4e", 0.1901, 0.1084, 0.7435], ["N", "2a", 0, 0, 0]]}}, "notes_on_the_results": {"notes": ["DFT reaches this structure both by itself and after a learned potential has taken the relaxation's first steps. No distortion of lower symmetry was looked for, except any that an order of spins or orbitals brings, so the crystal may be unstable against one.", "The magnetic order is undecided, since the lowest states are too close to rank with confidence. DFT often gives a metal weak moments that the real one lacks, so this one's may not be real."]}, "run_times": {"relaxation_and_ground_state": ["The learned potential PET-MAD, first guess at the structure, which DFT may not use (18 atoms): 13 s on 4 vCPUs (AMD EPYC).", "r²SCAN single point, 2 runs (18 atoms, 24 k-points, spin-polarised): 2.1 to 3.2 min each on 4 vCPUs (AMD EPYC).", "r²SCAN single point, 25 runs (18 atoms): from 11 s (72 k-points, light settings) to 3.1 min (200 k-points, spin-polarised) on 16 vCPUs (AMD EPYC), summing to 23 min.", "r²SCAN relaxation, 5 runs (18 atoms): from 61 s (90 k-points, 11 steps) to 8.6 min (200 k-points, spin-polarised, 6 steps) on 16 vCPUs (AMD EPYC), summing to 19 min.", "r²SCAN single point with band energies (18 atoms, 200 k-points, bands at 160 k-points, spin-polarised): 3.3 min on 16 vCPUs (AMD EPYC).", "Together these used 12 vCPU-hours."]}}